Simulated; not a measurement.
{"material": "amorphous SiO₂/largely crystalline HfO₂ with an oxide layer of Be, at 3.6×10¹⁴ cations/cm²", "family": "thinner and thicker dipole layers between amorphous silica and largely crystalline hafnia", "design": {"dopant": "Be", "codopant": null, "share": 50, "cations": 4}, "added_cations_1e14_per_cm2": {"Be": 3.63}, "method": "Learned potentials made this structure. NEP89 quenched the two films, and PET-MAD relaxed them, and then, with every mass set to 25 u, melted the middle of the stack at 5000 K, held it at 3200 K for 4.5 ps, cooled it to 1400 K in 9 ps and then to 100 K, and relaxed it. r²SCAN at 500 eV (PAW, Γ point, dipole correction) then relaxed it for up to 12 steps, towards 0.12 eV/Å. Atoms tagged 0 stayed where the potentials put them, and those tagged 2 moved as one body. The undoped stacks' and crystalline oxides' values were calculated beforehand in the DFT code, with the same PAW files. A threshold shift is the vacuum step of a blank, which is the same stack with a layer of HfO₂, less this stack's. The blank's layer has as many cations as this one. What HSE06 adds to the blank is taken from a blank with eight. No cell was tested for whether bonds still join the silica to the hafnia.", "check_against_measurements": "At this dose the method failed its check. With La, Al and Y, mean shifts from the blank were 0.165 V off, where predicting no shift gives 0.166, though the three came out in the measured order. From the stack with no layer, which wasn't the check's zero, they were 0.05 V off. The measured values were interpolated or scaled from other doses, and the other elements and quantities are unchecked at this one. No measured shift was compared for Be.", "limits": "There is no silicon channel, gate metal or fixed charge, and the layer was put at the interface by hand. The potentials have no explicit long-range electrostatics. PET-MAD's energies favour large dipoles more than r²SCAN's do, so it probably exaggerates differences between layers. The slab's free faces can set its gap. The melt's height is fixed by an assumed volume for each oxide, which the added thickness mostly repeats.", "note": "This is one small glass. Its step scatters from glass to glass by 0.6 to 1.2 V, depending on the layer, so only the mean of many is a prediction. A state's shares are as the DFT code divides it among the atoms, and another division would give other shares.", "zero_of_the_shifts": "The blank only adds HfO₂ to HfO₂, which should shift nothing, yet its vacuum step lies 0.21 ± 0.05 V from that of the stack with no layer, for an unknown cause. So the zero of these shifts is unsure by about that much, and those from the blank were mostly more negative than the measured ones.", "threshold_shift_of_all_cells_V": {"mean": 0.007, "standard_error": 0.064, "cells": 128, "mean_from_the_stack_with_no_layer": 0.22}, "r2SCAN": {"vacuum_step_hafnia_less_silica_eV": -1.24, "slab_gap_eV": 3.937, "highest_filled_state_shares": {"Si": 0.0, "O": 0.95, "Hf": 0.05, "Be": 0.0}, "lowest_empty_state_shares": {"Si": 0.01, "O": 0.41, "Hf": 0.58, "Be": 0.0}, "threshold_shift_V": -0.503, "largest_force_left_eV_per_angstrom": 0.101, "dopants": {"Be": {"effective_coordination_number": 3.17, "oxygen_bond_angstrom": 1.579, "share_of_its_oxygens_on_Si": 0.5, "share_of_its_oxygens_on_Hf": 0.6}}, "Si_O_Si_bridges": 43, "oxygens_on_one_Si": 10, "O_O_bonds": 0}, "structure_from_the_learned_potentials": {"cell_angstrom": [10.5, 10.5, 27.0], "elements": "Si O O O O O O Si O Si O O Si O Si Si O O O O O O O Si O Si Si Si O Si O O Si O Si O O O Si Si O O O O O O Si Si O O O O O O Si Si O O O O O Si Si O O O O Si O Si O Si O Hf Hf O Hf Hf Hf O O Hf Hf O O Hf Hf O Hf O O O O O O O Hf O Hf Hf O O O Hf O O O O O O Hf O O Hf O O O Hf O O O Hf O O O Hf O Hf O O O O O O O Hf Hf O Hf Hf O O O O O O O Be Be O Be Be", "tags": "00010101010100010110011010101001110000010110100111100011001011001011111012222121222122121121212221111221221122111111122222211221112121211221211111111111", "positions_angstrom": [[4.192, 7.309, 6.22], [10.113, 2.678, 6.896], [5.676, 0.878, 5.098], [6.696, 5.793, 12.707], [7.445, 2.252, 6.603], [5.463, 9.39, 12.458], [2.158, 2.069, 6.374], [6.196, 9.23, 11.02], [2.629, 6.923, 5.992], [10.093, 3.373, 13.415], [1.363, 6.406, 8.32], [2.574, 5.636, 10.629], [7.486, 5.762, 8.554], [6.693, 7.176, 8.441], [5.198, 10.013, 5.917], [8.279, 0.31, 9.73], [8.448, 8.192, 6.353], [7.694, 5.534, 10.176], [0.917, 7.504, 12.743], [10.499, 6.681, 5.953], [5.989, 3.708, 5.23], [4.177, 2.927, 9.86], [1.855, 8.152, 10.419], [3.377, 1.341, 7.17], [1.047, 10.231, 11.992], [1.363, 6.176, 6.693], [10.213, 0.633, 12.134], [5.959, 2.256, 5.98], [5.882, 9.323, 16.406], [1.162, 3.162, 7.056], [6.44, 9.789, 6.938], [4.217, 9.553, 18.199], [1.502, 6.629, 9.906], [9.425, 0.194, 10.815], [8.837, 1.728, 7.2], [5.156, 6.067, 5.86], [8.263, 9.516, 8.756], [6.666, 4.734, 7.6], [5.213, 7.354, 9.058], [10.488, 6.25, 12.215], [4.788, 8.552, 5.314], [7.488, 9.552, 14.722], [4.964, 6.094, 10.068], [4.737, 2.256, 7.08], [6.873, 0.141, 10.554], [1.644, 3.34, 8.612], [6.424, 5.077, 6.006], [8.831, 10.471, 14.903], [9.535, 0.084, 13.489], [0.598, 2.792, 14.536], [0.223, 4.812, 12.92], [8.926, 6.031, 7.871], [8.643, 1.626, 8.808], [3.774, 10.405, 6.586], [3.884, 2.693, 11.486], [7.628, 6.46, 11.542], [4.245, 7.67, 7.817], [7.83, 5.786, 5.505], [5.114, 8.725, 9.925], [1.404, 4.589, 6.369], [3.077, 9.069, 12.745], [1.715, 8.75, 11.964], [8.938, 6.659, 6.36], [8.978, 0.225, 6.588], [10.155, 2.251, 12.216], [2.813, 1.052, 8.667], [0.124, 6.161, 10.595], [2.628, 2.432, 9.528], [2.263, 2.386, 11.121], [4.022, 5.635, 11.33], [7.216, 7.979, 11.179], [8.029, 9.513, 7.146], [4.422, 6.816, 17.648], [9.576, 1.498, 21.476], [4.328, 9.331, 20.374], [0.829, 7.892, 21.899], [6.077, 1.496, 21.476], [2.44, 0.514, 17.83], [9.576, 6.747, 21.474], [2.534, 9.797, 16.054], [2.578, 8.215, 20.082], [7.826, 9.334, 20.378], [2.577, 6.744, 21.472], [5.782, 4.346, 15.616], [0.823, 5.452, 21.841], [0.827, 4.081, 20.373], [9.578, 5.636, 17.788], [7.822, 5.454, 21.848], [2.543, 5.752, 17.779], [8.602, 1.374, 15.654], [7.828, 2.646, 21.902], [9.656, 4.1, 16.412], [6.077, 2.967, 20.086], [1.082, 9.465, 18.222], [7.828, 7.895, 21.902], [4.326, 7.892, 21.9], [7.825, 4.084, 20.376], [4.472, 1.508, 12.329], [7.884, 8.322, 16.621], [5.94, 0.308, 17.834], [9.564, 7.092, 16.341], [2.577, 2.964, 20.081], [4.325, 2.643, 21.9], [4.037, 8.373, 16.439], [7.822, 0.205, 21.85], [9.565, 0.245, 19.891], [2.737, 4.332, 16.33], [6.708, 6.7, 15.86], [0.829, 2.643, 21.9], [2.572, 0.24, 19.89], [5.624, 5.996, 14.271], [0.791, 6.838, 18.094], [7.79, 6.88, 18.144], [4.438, 3.006, 16.682], [4.632, 0.073, 14.533], [4.489, 4.338, 18.211], [9.651, 9.516, 15.953], [0.827, 9.331, 20.374], [9.575, 8.219, 20.086], [6.072, 0.244, 19.89], [0.823, 0.202, 21.843], [4.327, 4.082, 20.373], [2.573, 5.49, 19.889], [6.27, 1.97, 16.657], [8.564, 3.561, 14.016], [6.077, 6.744, 21.475], [6.071, 5.493, 19.888], [6.203, 5.691, 17.722], [7.644, 9.638, 18.157], [2.368, 7.186, 16.193], [4.327, 0.201, 21.846], [0.924, 1.69, 17.648], [6.078, 8.217, 20.087], [2.968, 1.78, 15.898], [9.564, 5.494, 19.889], [1.037, 3.161, 16.405], [7.9, 3.187, 15.87], [9.576, 2.968, 20.086], [2.577, 1.495, 21.473], [0.729, 8.313, 16.677], [4.326, 5.45, 21.845], [4.228, 6.626, 12.613], [7.669, 4.269, 17.925], [0.898, 4.395, 18.199], [4.239, 1.582, 18.113], [4.249, 4.19, 12.087], [4.846, 7.908, 14.564], [4.3, 8.192, 13.016], [4.528, 0.117, 12.935], [8.96, 6.651, 12.418], [3.312, 0.444, 15.206], [5.883, 9.607, 14.803]]}, "structure_after_r2SCAN": {"cell_angstrom": [10.5, 10.5, 27.0], "elements": "Si O O O O O O Si O Si O O Si O Si Si O O O O O O O Si O Si Si Si O Si O O Si O Si O O O Si Si O O O O O O Si Si O O O O O O Si Si O O O O O Si Si O O O O Si O Si O Si O Hf Hf O Hf Hf Hf O O Hf Hf O O Hf Hf O Hf O O O O O O O Hf O Hf Hf O O O Hf O O O O O O Hf O O Hf O O O Hf O O O Hf O O O Hf O Hf O O O O O O O Hf Hf O Hf Hf O O O O O O O Be Be O Be Be", "tags": "00010101010100010110011010101001110000010110100111100011001011001011111012222121222122121121212221111221221122111111122222211221112121211221211111111111", "positions_angstrom": [[4.192, 7.309, 6.22], [10.113, 2.678, 6.896], [5.676, 0.878, 5.098], [6.656, 5.758, 12.617], [7.445, 2.252, 6.603], [5.456, 9.428, 12.404], [2.158, 2.069, 6.374], [6.202, 9.238, 10.981], [2.629, 6.923, 5.992], [10.098, 3.387, 13.261], [1.363, 6.406, 8.32], [2.519, 5.656, 10.625], [7.486, 5.762, 8.554], [6.693, 7.176, 8.441], [5.198, 10.013, 5.917], [8.273, 0.313, 9.716], [8.448, 8.192, 6.353], [7.704, 5.528, 10.165], [0.849, 7.578, 12.719], [10.499, 6.681, 5.953], [5.989, 3.708, 5.23], [4.18, 2.97, 9.82], [1.858, 8.184, 10.398], [3.377, 1.341, 7.17], [1.073, 10.29, 11.918], [1.363, 6.176, 6.693], [10.239, 0.69, 12.045], [5.959, 2.256, 5.98], [5.925, 9.272, 16.27], [1.162, 3.162, 7.056], [6.44, 9.789, 6.938], [4.249, 9.521, 18.023], [1.472, 6.67, 9.895], [9.412, 0.146, 10.795], [8.837, 1.728, 7.2], [5.156, 6.067, 5.86], [8.263, 9.516, 8.756], [6.666, 4.734, 7.6], [5.213, 7.354, 9.058], [10.445, 6.311, 12.188], [4.788, 8.552, 5.314], [7.515, 9.646, 14.592], [4.936, 6.081, 10.028], [4.737, 2.256, 7.08], [6.859, 0.156, 10.522], [1.644, 3.34, 8.612], [6.424, 5.077, 6.006], [8.879, 10.517, 14.828], [9.588, 0.217, 13.433], [0.609, 2.768, 14.348], [0.218, 4.852, 12.834], [8.926, 6.031, 7.871], [8.643, 1.626, 8.808], [3.774, 10.405, 6.586], [3.92, 2.74, 11.446], [7.623, 6.464, 11.516], [4.245, 7.67, 7.817], [7.83, 5.786, 5.505], [5.104, 8.726, 9.914], [1.404, 4.589, 6.369], [3.036, 9.066, 12.748], [1.696, 8.792, 11.934], [8.938, 6.659, 6.36], [8.978, 0.225, 6.588], [10.159, 2.312, 12.019], [2.813, 1.052, 8.667], [0.066, 6.271, 10.568], [2.637, 2.436, 9.521], [2.311, 2.373, 11.121], [3.98, 5.665, 11.287], [7.213, 7.984, 11.148], [8.029, 9.513, 7.146], [4.465, 6.763, 17.458], [9.61, 1.454, 21.281], [4.362, 9.288, 20.18], [0.863, 7.849, 21.705], [6.11, 1.453, 21.282], [2.444, 0.481, 17.65], [9.61, 6.704, 21.28], [2.55, 9.764, 15.875], [2.612, 8.171, 19.888], [7.859, 9.291, 20.184], [2.611, 6.7, 21.277], [5.788, 4.352, 15.5], [0.857, 5.408, 21.647], [0.861, 4.037, 20.179], [9.62, 5.615, 17.6], [7.856, 5.41, 21.654], [2.574, 5.706, 17.586], [8.7, 1.396, 15.635], [7.862, 2.603, 21.708], [9.697, 4.101, 16.223], [6.111, 2.923, 19.892], [1.116, 9.416, 18.033], [7.862, 7.852, 21.708], [4.36, 7.849, 21.706], [7.859, 4.04, 20.182], [4.596, 1.593, 12.275], [7.925, 8.292, 16.453], [5.982, 0.283, 17.653], [9.598, 7.06, 16.152], [2.611, 2.921, 19.887], [4.358, 2.6, 21.706], [4.06, 8.352, 16.3], [7.856, 0.161, 21.656], [9.599, 0.201, 19.697], [2.76, 4.3, 16.131], [6.75, 6.682, 15.678], [0.863, 2.599, 21.705], [2.606, 0.196, 19.695], [5.587, 5.983, 14.166], [0.825, 6.8, 17.905], [7.818, 6.847, 17.96], [4.449, 2.96, 16.492], [4.685, 0.108, 14.466], [4.505, 4.285, 18.026], [9.684, 9.488, 15.806], [0.861, 9.287, 20.18], [9.609, 8.175, 19.892], [6.106, 0.2, 19.696], [0.857, 0.158, 21.649], [4.36, 4.038, 20.179], [2.607, 5.446, 19.695], [6.295, 1.951, 16.477], [8.567, 3.527, 13.859], [6.111, 6.701, 21.281], [6.105, 5.45, 19.694], [6.234, 5.648, 17.535], [7.686, 9.613, 17.98], [2.412, 7.145, 16.023], [4.361, 0.158, 21.652], [0.944, 1.662, 17.48], [6.112, 8.174, 19.893], [2.949, 1.761, 15.701], [9.598, 5.45, 19.695], [1.063, 3.121, 16.221], [7.931, 3.182, 15.725], [9.61, 2.925, 19.892], [2.611, 1.451, 21.279], [0.766, 8.268, 16.486], [4.36, 5.407, 21.65], [4.211, 6.675, 12.536], [7.71, 4.227, 17.747], [0.939, 4.354, 18.008], [4.255, 1.536, 17.904], [4.226, 4.234, 12.062], [4.882, 7.926, 14.451], [4.29, 8.237, 12.954], [4.69, 0.231, 12.896], [8.915, 6.669, 12.448], [3.293, 0.411, 15.036], [5.929, 9.625, 14.703]]}, "run_times": ["melt and quench of 2 cells with the learned potential PET-MAD, 64 runs (152 atoms): 2,042 to 4,110 s each on 4 vCPUs (AMD EPYC, Intel Xeon).", "r²SCAN relaxation, 128 runs (152 atoms): 95 to 919 s each on 16 vCPUs (AMD EPYC, Intel Xeon).", "HSE06 single point, 4 runs (152 atoms): 384 to 696 s each on 16 vCPUs (AMD EPYC, Intel Xeon)."]}